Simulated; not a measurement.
{"formula": "CuBSeS", "space_group": "I2_12_12_1", "property": "dielectric response", "method": {"name": "r²SCAN perturbation theory, at 0 K", "program": "dft"}, "notes": ["Our six compounds of Cu had electronic permittivities 15 to 38% too high.", "The indices and the reflectance, at normal incidence, hold well below the gap and above the vibrations, and the polarisability is by Clausius and Mossotti's relation. A single permittivity is a mean over directions, and the single index and the reflectance follow from the mean electronic permittivity. The principal indices are listed lowest first, and the birefringence is their spread.", "Tensors have x along a and y in the plane of a and b, and a Born tensor is that of the atom at its site's listed position, with a row for each direction of the field.", "The listed frequencies are harmonic, at Γ and transverse, with each degenerate set given once. Stability away from Γ wasn't calculated.", "The static permittivity is for a cell that keeps its shape, so it leaves out any part from a piezoelectric strain.", "The remaining notes are on the crystal's structure and ground state.", "r²SCAN puts Cu's and Ag's filled d levels too high, so such a compound's gap is typically 0.6 to 1.1 eV too narrow, and can close."], "caution": "Some of these results are doubtful; see the notes after them.", "values": {"static_permittivity": 9.56, "electronic_permittivity": 8.35, "ionic_permittivity": 1.21, "refractive_index": 2.89, "principal_refractive_indices": [2.859, 2.881, 2.929], "birefringence": 0.07, "reflectance_below_the_gap": 0.236, "electronic_polarisability_Å3_per_formula_unit": 10.5, "static_permittivity_tensor": [[9.34, 0, 0], [0, 9.65, 0], [0, 0, 9.7]], "electronic_permittivity_tensor": [[8.18, 0, 0], [0, 8.58, 0], [0, 0, 8.3]], "born_charges_e": [{"site": "Cu", "mean": 0.62, "tensor": [[0.74, 0.04, 0], [-0.26, 0.61, 0], [0, 0, 0.51]]}, {"site": "B", "mean": 1.78, "tensor": [[1.63, 0.17, 0], [0.06, 1.75, 0], [0, 0, 1.96]]}, {"site": "Se", "mean": -1.05, "tensor": [[-0.76, 0, 0], [0, -1.23, -0.48], [0, -0.49, -1.14]]}, {"site": "S", "mean": -1.35, "tensor": [[-1.6, 0, -0.61], [0, -1.13, 0], [-0.55, 0, -1.33]]}], "infrared_active_frequencies_cm-1": [75, 98, 145, 166, 179, 225, 234, 267, 282, 306, 320, 353, 528, 537, 548, 609, 632], "permittivity_that_each_adds": [0.03, 0.01, 0.01, 0.06, 0.11, 0.02, 0.01, 0.03, 0.0, 0.0, 0.0, 0.05, 0.4, 0.05, 0.04, 0.21, 0.19], "other_optical_frequencies_cm-1": [120, 236, 375, 597], "highest_polar_longitudinal_frequency_cm-1": 654}, "structure": {"cell": {"a": 5.032, "b": 5.237, "c": 9.355}, "sites": [["Cu", "4c", 0, 0.25, 0.1079], ["B", "4c", 0, 0.25, 0.6181], ["Se", "4a", 0.2905, 0, 0.25], ["S", "4b", 0.25, 0.5593, 0]], "relaxed_in": "r²SCAN", "starting_structure": "a calculated one from the Open Quantum Materials Database"}, "ground_state": {"method": "r²SCAN", "program": "dft", "energy_above_hull_meV_per_atom": 37, "magnetic_order": "none"}, "notes_on_the_results": {"notes": ["The k-mesh may be coarse for the vibrations. It wasn't refined further, since a small error in their forces would change the static permittivity by under 4%.", "Of the 1.21 that the ions add to the mean permittivity, 0.40 comes from the vibration at 528 cm⁻¹ (kinetic energy 72% B and 26% S), 0.21 from that at 609 cm⁻¹ (90% B) and 0.19 from that at 632 cm⁻¹ (85% B and 15% S). The lowest vibration that adds 0.1 or more is at 179 cm⁻¹ (70% Cu, 14% Se and 12% S), and adds 0.11. The polar vibrations' mean frequency, weighted by what each adds and taken over inverse squares, is 346 cm⁻¹. That leaves out those under 166 cm⁻¹, which together add only 0.05.", "The lowest optical vibration's kinetic energy is 71% Cu and 21% Se, and the highest one's 85% B and 15% S."], "on_the_method": {"known_error": "In our tests against measurements, in r²SCAN, electronic permittivities over 5, in transition metals' compounds, were typically 16% too high (12 crystals), and static ones under 20 in those compounds were 13% off (10, mostly measured at room temperature)."}}, "run_times": {"this_property": ["r²SCAN DFPT Γ-point phonons, permittivity and Born charges with their ground state (8 atoms, 128 k-points, further k-points of its own for the field's response): 30 s on 16 vCPUs (AMD EPYC)."]}}